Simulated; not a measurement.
{"material": "amorphous C₈₆H₁₄ at 3.024 g/cm³", "family": "covalent amorphous films", "design": {"base": "C", "second": "H", "second_percent": 14, "third": null, "third_percent": 0, "fourth": null, "fourth_percent": 0, "packing": 95}, "nominal_atomic_percent": {"C": 86.0, "H": 14.0}, "method": "One cell of this glass, which learned potentials quenched from the melt and DFT then relaxed. One cell's values scatter about the glass's. Springs hindered gas molecules from forming while it was hot, and where there is Si they also hinder any O from bonding to C or H. The density is an input. So fast a quench leaves far more dangling bonds than a real film has, and the composition may really crystallise or unmix. VASP then calculated the cells in r²SCAN+rVV10 at one k-point, without spin. A cell counts as relaxed if no force is over 0.15 eV/Å. A learned potential proposes how the ions follow a strain or a field, and directions in which it slides are pinned. That can leave one cell's modulus a fifth too high. The moduli are Voigt's averages, an upper bound. Neighbours are counted within 0.4 Å of the sum of their covalent radii but not across four-membered rings, and their means are over the atoms other than hydrogen. The mean bond length averages each kind of bond's median, and leaves out bonds to hydrogen. The formation energy is from the elements' crystals and molecules, whose runs had their own cutoff and k-meshes, with no correction. The electrons' responses are plain r²SCAN's. The spectrum is of independent electrons on a finer mesh, with the empty bands raised by HSE06's shift. The index is at 633 nm, from ε∞ in a finite field, with that spectrum's dispersion. A defect's absorption can pull a cell's index below √ε∞.", "check_against_measurements": {"summary": "Against measurements on deposited films, at their measured densities, this method's mean error, and its root-mean-square error in a change, were: Young's modulus 15% high and 31% (9 cases, and 4 with no value); index 31% high and 76% (10 cases, and 7 with no value); dielectric constant κ 4% low and 23% (13 cases, and 1 with no value). Over amorphous materials of all sorts, they were 1% high and 2% for 50 bond lengths, and 1% high and 13% for 53 coordination numbers. The index did no better than predicting no change. No formation energy or thermal conductivity was compared.", "properties": {"Young's modulus": {"bar": "missed, with an error in a change of 31%, against a bar of 22% and 143% for predicting no change", "least_change_taken_as_resolved": "37%"}, "dielectric constant κ": {"bar": "missed, with an error in a change of 23%, against a bar of 15% and 40% for predicting no change", "least_change_taken_as_resolved": "27%"}, "mean bond length": {"bar": "missed, with an error in a change of 2.7% among films, against a bar of 2% and 22% for predicting no change", "least_change_taken_as_resolved": "4%"}, "mean coordination number": {"bar": "missed, with an error in a change of 13% (15% among films), against a bar of 10% and 69% for predicting no change", "least_change_taken_as_resolved": "17%"}}, "failed": {"refractive index": "an error in a change of 76%, against a bar of 3.5% and 18% for predicting no change"}}, "atoms_in_the_cell": {"C": 98, "H": 16}, "density_g_per_cm3": 3.024, "youngs_modulus_gpa": 651.859, "mean_coordination": 3.633, "mean_bond_length_angstrom": 1.5, "formation_energy_ev_per_atom": 0.515, "pressure_gpa": 26.486, "bulk_modulus_gpa": 362.622, "shear_modulus_gpa": 271.519, "failures": [], "structure_from_the_learned_potential": {"cubic_cell_side_angstrom": 8.685, "positions_angstrom": {"C": [[8.296, 5.139, 2.565], [1.102, 8.266, 3.959], [4.629, 1.991, 0.054], [2.524, 4.181, 5.217], [5.802, 5.849, 8.214], [1.257, 1.902, 4.916], [7.282, 6.784, 4.81], [4.388, 0.189, 7.09], [6.53, 3.075, 2.894], [4.296, 1.647, 7.276], [8.189, 1.395, 3.335], [4.875, 7.224, 5.448], [7.584, 8.534, 1.235], [7.501, 2.579, 5.711], [3.123, 0.231, 5.054], [7.451, 7.638, 3.682], [3.651, 4.345, 7.36], [0.013, 6.333, 0.614], [7.039, 2.706, 8.08], [1.881, 1.582, 7.626], [6.146, 0.831, 4.473], [4.602, 6.554, 7.778], [2.874, 6.551, 4.167], [3.305, 5.874, 7.562], [6.086, 2.088, 5.276], [8.635, 4.387, 6.714], [2.338, 6.431, 6.484], [0.028, 1.658, 5.933], [6.266, 6.211, 1.01], [1.653, 7.596, 6.485], [4.922, 3.842, 6.638], [0.715, 5.955, 3.246], [4.373, 6.589, 4.262], [2.892, 2.071, 6.711], [0.956, 1.119, 3.639], [7.527, 0.347, 8.542], [5.962, 2.704, 0.442], [2.223, 1.403, 0.18], [8.22, 0.236, 5.634], [6.309, 7.03, 5.851], [2.269, 7.584, 0.399], [8.348, 6.797, 7.946], [7.909, 2.933, 3.377], [7.766, 3.626, 4.679], [0.7, 5.614, 4.744], [7.526, 0.388, 4.32], [0.196, 7.383, 3.054], [5.105, 5.783, 1.967], [4.14, 2.158, 2.938], [6.2, 4.489, 6.291], [6.421, 4.309, 4.807], [7.301, 3.539, 6.884], [2.331, 6.2, 0.041], [6.592, 5.837, 6.831], [0.545, 2.018, 7.304], [4.377, 3.047, 3.865], [7.096, 8.3, 6.461], [8.15, 1.743, 8.319], [6.121, 7.721, 2.896], [3.43, 4.066, 4.059], [0.028, 1.849, 1.009], [7.624, 5.524, 1.216], [4.164, 4.809, 1.874], [4.623, 0.776, 1.062], [3.415, 1.71, 0.833], [1.269, 1.006, 1.167], [7.671, 1.214, 1.923], [1.799, 1.436, 2.475], [0.617, 7.891, 5.444], [3.136, 4.73, 2.912], [8.158, 5.855, 6.844], [1.043, 3.622, 7.405], [2.984, 1.972, 2.215], [5.149, 8.277, 0.634], [5.135, 1.286, 2.321], [0.25, 4.268, 5.187], [1.204, 3.998, 0.227], [2.144, 5.693, 5.238], [4.754, 7.925, 8.024], [5.152, 6.604, 3.13], [2.566, 8.027, 3.995], [8.514, 6.517, 5.468], [5.125, 2.494, 6.407], [2.541, 1.386, 5.447], [6.287, 7.699, 1.4], [8.644, 3.733, 2.4], [1.251, 5.481, 0.379], [1.348, 3.412, 4.694], [5.744, 3.134, 4.206], [7.752, 7.952, 7.682], [1.283, 8.232, 1.031], [5.567, 0.358, 3.343], [6.358, 2.058, 1.841], [2.561, 3.605, 6.657], [4.153, 8.352, 5.841], [0.101, 7.604, 1.523], [2.258, 5.924, 2.944], [0.377, 3.247, 1.24]], "H": [[1.721, 8.31, 7.27], [5.733, 3.721, 0.705], [6.344, 4.051, 2.481], [6.369, 0.382, 6.662], [3.708, 3.957, 8.366], [6.209, 5.211, 4.262], [4.148, 4.08, 1.098], [2.215, 3.69, 0.494], [6.476, 0.575, 8.402], [3.049, 8.18, 0.013], [2.496, 6.524, 2.098], [7.532, 4.595, 0.658], [7.525, 5.231, 3.305], [3.02, 8.261, 3.03], [5.585, 4.806, 8.349], [1.336, 3.54, 3.617]]}}, "structure_relaxed_by_dft": {"cubic_cell_side_angstrom": 8.685, "positions_angstrom": {"C": [[8.293, 5.134, 2.554], [1.1, 8.262, 3.962], [4.652, 1.963, 0.056], [2.521, 4.177, 5.221], [5.807, 5.839, 8.243], [1.242, 1.896, 4.928], [7.271, 6.781, 4.8], [4.387, 0.197, 7.084], [6.532, 3.073, 2.902], [4.274, 1.656, 7.26], [8.181, 1.393, 3.344], [4.872, 7.224, 5.407], [7.588, 8.525, 1.226], [7.495, 2.572, 5.719], [3.116, 0.242, 5.051], [7.46, 7.652, 3.663], [3.658, 4.351, 7.367], [0.016, 6.344, 0.62], [7.085, 2.768, 8.138], [1.874, 1.578, 7.634], [6.132, 0.808, 4.482], [4.608, 6.581, 7.86], [2.87, 6.55, 4.158], [3.319, 5.885, 7.54], [6.07, 2.086, 5.274], [8.624, 4.388, 6.715], [2.357, 6.445, 6.475], [0.021, 1.656, 5.944], [6.276, 6.195, 1.017], [1.65, 7.602, 6.496], [4.909, 3.837, 6.619], [0.708, 5.953, 3.238], [4.371, 6.59, 4.246], [2.886, 2.086, 6.728], [0.947, 1.113, 3.65], [7.53, 0.364, 8.536], [5.979, 2.704, 0.459], [2.22, 1.406, 0.187], [8.219, 0.236, 5.644], [6.297, 7.026, 5.847], [2.263, 7.592, 0.361], [8.348, 6.809, 7.944], [7.906, 2.922, 3.383], [7.764, 3.62, 4.685], [0.693, 5.611, 4.74], [7.522, 0.39, 4.321], [0.196, 7.385, 3.05], [5.097, 5.776, 1.954], [4.143, 2.167, 2.941], [6.2, 4.486, 6.288], [6.422, 4.311, 4.805], [7.296, 3.542, 6.888], [2.331, 6.202, 0.023], [6.577, 5.833, 6.834], [0.548, 2.039, 7.311], [4.385, 3.064, 3.858], [7.083, 8.297, 6.446], [8.159, 1.761, 8.33], [6.147, 7.718, 2.889], [3.426, 4.065, 4.051], [0.041, 1.835, 1.019], [7.627, 5.512, 1.204], [4.155, 4.804, 1.853], [4.61, 0.773, 1.055], [3.424, 1.677, 0.848], [1.272, 1.003, 1.175], [7.675, 1.207, 1.924], [1.791, 1.436, 2.485], [0.611, 7.883, 5.454], [3.127, 4.73, 2.898], [8.151, 5.854, 6.845], [1.04, 3.62, 7.405], [2.978, 1.966, 2.236], [5.14, 8.241, 0.655], [5.135, 1.28, 2.326], [0.244, 4.269, 5.192], [1.208, 3.996, 0.22], [2.142, 5.691, 5.234], [4.806, 7.949, 8.017], [5.167, 6.596, 3.113], [2.563, 8.029, 3.994], [8.517, 6.524, 5.472], [5.086, 2.499, 6.38], [2.524, 1.377, 5.468], [6.301, 7.683, 1.399], [8.646, 3.724, 2.397], [1.262, 5.48, 0.391], [1.342, 3.407, 4.701], [5.75, 3.134, 4.219], [7.753, 7.963, 7.668], [1.291, 8.233, 1.02], [5.574, 0.341, 3.331], [6.364, 2.056, 1.846], [2.558, 3.611, 6.663], [4.147, 8.341, 5.847], [0.11, 7.597, 1.523], [2.256, 5.928, 2.928], [0.394, 3.242, 1.247]], "H": [[1.757, 8.332, 7.271], [5.727, 3.715, 0.735], [6.351, 4.052, 2.494], [6.341, 0.376, 6.646], [3.712, 3.979, 8.381], [6.217, 5.217, 4.264], [4.174, 4.032, 1.116], [2.219, 3.689, 0.496], [6.494, 0.612, 8.401], [3.025, 8.2, 8.641], [2.493, 6.543, 2.091], [7.541, 4.584, 0.635], [7.516, 5.232, 3.291], [3.034, 8.265, 3.034], [5.565, 4.801, 8.372], [1.336, 3.531, 3.622]]}}, "run_times": ["melt and quenches on learned NEPs in LAMMPS, and an anneal on PET-MAD-S 1.6, 6 runs (113 to 114 atoms): 8,054 to 8,229 s each on 4 vCPUs (AMD EPYC).", "r²SCAN+rVV10 relaxation in VASP, 5 runs (113 to 114 atoms): 273 to 507 s each on 16 vCPUs (AMD EPYC, Intel Xeon).", "a step, with no result, 4 runs: 45 to 1,068 s each on 16 vCPUs (AMD EPYC, Intel Xeon).", "r²SCAN+rVV10 elastic constants in VASP, 5 runs (113 to 114 atoms): 437 to 1,024 s each on 16 vCPUs (AMD EPYC, Intel Xeon).", "HSE06 levels in VASP, 4 runs (113 to 114 atoms): 54 to 363 s each on 16 vCPUs (AMD EPYC, Intel Xeon).", "r²SCAN optical spectrum in VASP, 4 runs (113 to 114 atoms): 234 to 343 s each on 16 vCPUs (AMD EPYC, Intel Xeon)."]}